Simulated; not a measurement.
{"material": "amorphous In₆₆Hf₂₈Zn₆ oxide", "nominal_atomic_percent": {"Hf": 10.73, "In": 25.29, "O": 61.69, "Zn": 2.3}, "how_its_cells_were_made": "The learned potential PET-MAD-S 1.6 cooled 6 melts of about 103 atoms (starting temperature 3900 to 4500 K) at 97 to 260 K/ps, with its pressure corrected to DFT's, to 45% of their starting temperature, and then to 300 K in a few ps. VASP, in r²SCAN+rVV10 without spin, then relaxed each glass's atoms and volume at 0 K. Springs kept the hot anions from pairing. So fast a quench leaves more disorder than a real glass has, and the composition may really crystallise or unmix.", "cell": "Number 1 of 6. One cell's values scatter about the glass's.", "atoms_in_the_cell": {"Hf": 11, "In": 26, "O": 63, "Zn": 2}, "structure": {"method": "A learned potential's quench, last relaxed in r²SCAN+rVV10 by our DFT code.", "cubic_cell_side_angstrom": 11.026, "positions_angstrom": {"Hf": [[2.96, 2.68, 10.88], [3.1, 6.78, 10.61], [6.17, 7.74, 11.01], [0.05, 4.61, 9.21], [4.46, 6.12, 5.42], [2.33, 9.97, 9.53], [10.13, 4.01, 3.38], [7.41, 0.35, 5.9], [5.11, 0.19, 0.11], [1.42, 7.25, 7.64], [4.84, 8.9, 8.14]], "In": [[10.72, 6.89, 1.31], [2.4, 4.89, 2.25], [7.04, 8.12, 6.05], [10.51, 10.08, 6.97], [5.17, 2.24, 7.9], [5.55, 3.77, 1.47], [7.31, 6.39, 3.36], [8.51, 1.83, 1.51], [9.07, 7.54, 9.27], [10.38, 2.71, 6.35], [7.93, 2.39, 9.28], [1.2, 1.56, 2.93], [2.27, 0.4, 6.19], [9.54, 6.25, 6.19], [7.33, 10.04, 2.28], [7.2, 3.36, 4.85], [5.0, 0.9, 3.17], [2.64, 3.99, 7.8], [1.27, 7.19, 4.35], [6.3, 5.69, 8.38], [3.94, 3.05, 5.0], [4.7, 8.46, 2.8], [10.41, 9.95, 3.81], [7.65, 10.43, 9.3], [8.28, 5.03, 0.66], [10.37, 10.36, 0.45]], "O": [[8.97, 0.81, 10.57], [6.64, 0.89, 1.65], [5.87, 1.87, 5.93], [9.2, 9.38, 8.4], [9.79, 3.12, 8.61], [3.43, 10.37, 7.64], [2.76, 8.14, 3.31], [9.23, 5.79, 2.38], [3.5, 4.95, 4.02], [6.77, 9.79, 0.19], [4.46, 9.58, 10.02], [8.05, 0.82, 7.78], [1.93, 5.68, 9.06], [6.22, 9.86, 6.83], [6.38, 5.24, 4.94], [0.64, 11.01, 10.05], [0.68, 4.25, 7.16], [8.45, 7.42, 4.75], [6.44, 5.59, 1.59], [1.6, 6.22, 0.87], [1.23, 3.06, 9.81], [6.47, 10.69, 4.12], [2.62, 6.84, 6.04], [10.41, 2.6, 1.95], [3.98, 3.3, 9.24], [6.63, 8.54, 9.09], [6.05, 1.04, 9.49], [0.81, 10.73, 2.13], [0.34, 1.03, 7.26], [8.61, 1.9, 5.38], [4.58, 2.03, 0.94], [4.4, 10.33, 1.93], [10.57, 6.43, 8.27], [9.79, 8.37, 0.12], [4.39, 7.52, 0.96], [7.6, 6.42, 10.26], [5.52, 7.63, 4.47], [5.0, 6.5, 9.77], [0.65, 5.39, 3.37], [3.04, 7.93, 8.75], [6.81, 8.07, 2.08], [7.45, 3.22, 0.17], [9.37, 4.43, 5.3], [9.01, 10.13, 5.44], [7.96, 6.7, 7.47], [3.18, 2.17, 6.8], [0.08, 7.58, 5.99], [6.75, 3.7, 8.15], [0.08, 8.23, 2.88], [0.99, 9.14, 8.09], [2.02, 8.66, 0.02], [0.86, 10.25, 5.25], [3.17, 0.7, 10.39], [4.35, 4.51, 6.65], [5.41, 2.93, 3.48], [8.14, 3.47, 2.94], [3.73, 4.66, 0.58], [2.13, 2.9, 1.72], [9.23, 10.79, 2.27], [0.34, 2.68, 4.46], [5.29, 7.15, 7.07], [3.07, 1.22, 4.19], [10.14, 5.36, 10.8]], "Zn": [[0.03, 1.55, 9.19], [1.9, 9.13, 1.9]]}}, "density": {"method": "The volume that VASP's r²SCAN+rVV10 gave after the learned potential's quench.", "known_error": "It was 4% from the measured density (root mean square) in 45 oxide glasses and dense films.", "g_per_cm3": 7.54}, "thermal_conductivity": {"method": "Calculated by the harmonic theory of Allen and Feldman, in r²SCAN+rVV10 without spin, by our plane-wave PAW DFT code. That relaxed the cell's atoms again at its volume, to 0.003 eV/Å, and found its force constants by perturbation theory, at 500 eV and Γ. They were interpolated to 4×4×4 wavevectors, with the long-ranged forces of the Born charges. A mode's diffusivity sums its couplings to the others by the heat flux, and we gave that sum's delta function a Gaussian's standard deviation of 0.97 meV, which is four spacings of the lower half of the modes. The modes have Bose–Einstein statistics, and the structure is frozen at every temperature. Anharmonicity, the long free paths of sound waves, any electrons' heat and a film's interfaces are left out.", "known_error": "It usually reads low, and it failed its check on films. For about 55 bulk oxide glasses at room temperature, it gave a median 0.8 of the measured value, and 0.65 to 1.1 for eight in ten. About a quarter of those were measured as diffusivities, which we multiplied by our own heat capacities. For 19 oxide and nitride films the median was 0.8 too, but that range was 0.5 to 1.6, and it predicted the changes between one laboratory's films no better than assuming none. In–Zn and In–Ga–Zn oxides read 0.45 to 0.75, and no oxide of Hf or Zr could be checked. Other temperatures are nearly unchecked, and the cold values can be much lower still, as Si₃N₄'s was at 100 K.", "at_300_k_w_per_m_k": 0.8, "along_x_y_and_z_at_300_k_w_per_m_k": [0.802, 0.804, 0.794], "by_temperature_w_per_m_k": {"100 K": 0.449, "150 K": 0.589, "200 K": 0.687, "250 K": 0.754, "300 K": 0.8, "400 K": 0.856, "500 K": 0.886, "600 K": 0.904}}, "dielectric_response": {"method": "Perturbation theory in r²SCAN+rVV10 by our DFT code, on a shifted 2×2×2 mesh, with the ions' part from the harmonic modes at Γ. One soft mode can dominate that part in a cell.", "known_error": "These weren't themselves checked against measurements. In 356 oxide cells both constants were a median 2% above those of a method in VASP, whose static constant erred by about 25% against measured oxides. That one was 1.6 to 1.8 times too high for five of nine films with much La or Zr, and only 0.4 to 0.6 of the four highest measured constants, those of Nb₂O₅, SrTa₂O₆, LaLuO₃ and a bismuth borate.", "electronic_dielectric_constant": 4.34, "static_dielectric_constant": 16.8, "mean_born_charges_e": {"Hf": 4.97, "In": 3.29, "O": -2.29, "Zn": 2.2}}, "notes_on_the_results": {"remarks": ["1 of the 6 melts showed Bragg peaks at first, and ended amorphous only when cooled again, faster."]}, "run_times": ["r²SCAN+rVV10 relaxation, perturbation theory with a field and Allen–Feldman sums in our DFT code (102 atoms): 828 s on 16 vCPUs (AMD EPYC)."]}